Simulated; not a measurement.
{"formula": "GaAl11", "space_group": "P6/mmm", "property": "relaxed structure and formation energy", "method": {"name": "r²SCAN", "program": "dft", "known_error": "On alloys and other crystals with few anions or none in our tests, it missed measured formation enthalpies by 0.05 eV per atom and volumes by 1.5% on average. Its competing phases and elements may have used any of our builds. Put on one zero, their energies agreed within 0.13 meV per atom in nine of ten, but about one magnetic run in fifty ended in another state."}, "notes": ["A learned potential took the relaxation's first steps, and DFT finished it. No distortion of lower symmetry was looked for, except any that an order of spins or orbitals brings, so the crystal may be unstable against one.", "The hull is built from a list of measured and predicted phases of these elements, in the same method. Most of those were relaxed by a learned potential and then loosely by DFT, which in a few left the potential's cell as it was.", "The states at the Fermi level are averaged over about 0.1 eV.", "A label such as Al1 counts that element's sites, in the structure's order.", "The formation energy is relative to α-Ga and fcc Al.", "Our list of phases has no other structure of this formula, so none was compared."], "values": {"formation_energy_eV_per_atom": 0.117, "energy_above_hull_meV_per_atom": 117, "cohesive_energy_eV_per_atom": 3.41, "band_gap_eV": 0.0, "states_at_fermi_level_per_eV_per_atom": 0.39, "unenhanced_sommerfeld_coefficient_mJ_per_K2_per_mol_of_atoms": 0.92, "density_g_per_cm3": 3.06, "volume_Å3_per_atom": 16.56, "magnetic_order": "none", "dimensions_of_bonding": 3, "is_polar": false, "nearest_neighbours_Å": {"Al–Al": 2.6, "Ga–Ga": 2.83}, "neighbours": {"Ga": "2 Ga at 2.83 Å and 12 Al at 3.09 Å", "Al1": "11 Al (3 at 2.60, 2 at 2.83 and 6 at 2.84 Å)", "Al2": "12 Al (2 at 2.60, 2 at 2.83 and 8 at 2.90 Å) [cuboctahedron]", "Al3": "10 Al at 2.74 to 2.90 Å and 2 Ga at 3.09 Å [anticuboctahedron]"}, "lowest_mixture_of_other_formulas": [{"formula": "Al", "share_of_atoms": 0.917}, {"formula": "Ga", "share_of_atoms": 0.083}], "energy_above_that_mixture_meV_per_atom": 117}, "structure": {"cell": {"a": 9.01, "c": 2.827}, "sites": [["Ga", "1a", 0, 0, 0], ["Al", "2c", "1/3", "2/3", 0], ["Al", "3f", 0.5, 0, 0], ["Al", "6m", 0.1758, 0.3516, 0.5]], "relaxed_in": "r²SCAN", "before_relaxation": {"source": "a calculated one from the Alexandria database", "space_group": "P6/mmm", "cell": {"a": 9.246, "c": 2.782}, "sites": [["Ga", "1a", 0, 0, 0], ["Al", "2c", "1/3", "2/3", 0], ["Al", "3f", 0.5, 0, 0], ["Al", "6m", 0.1754, 0.3508, 0.5]]}}, "notes_on_the_results": {"notes": ["No moments survive from a start with parallel spins."]}, "run_times": {"relaxation_and_ground_state": ["The learned potential PET-MAD, first guess at the structure, which DFT may not use (12 atoms): 11 s on 4 vCPUs (AMD EPYC).", "r²SCAN single point, 3 runs (12 atoms): from 9 s (192 k-points, light settings) to 15 s (192 k-points, spin-polarised, light settings) on 4 vCPUs (Intel Xeon), summing to 34 s.", "r²SCAN relaxation, 2 runs (12 atoms): 8 s (208 k-points, 11 steps) and 13 s (612 k-points, 7 steps) on 16 vCPUs (Intel Xeon).", "r²SCAN single point with band energies (12 atoms, 350 k-points, bands at 138 k-points): 8 s on 16 vCPUs (Intel Xeon).", "Together these used 11 vCPU-minutes."]}}